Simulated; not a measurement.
{"formula": "Mg2Ga5", "space_group": "I4/mmm", "property": "surface energy and work function", "of": {"face": "(1 0 1)", "termination": "Ga, with 2 Ga at 0.36 Å beneath it as cut"}, "method": {"name": "r²SCAN on a slab", "program": "dft", "known_error": "In our r²SCAN tests, work functions were 0.2 eV too low on average and up to 0.7 (37 faces of 16 crystals), and five elements' mean surface energies within 21% of measurement; compounds' are untested."}, "notes": ["The surface stress is rough: in our test on one face of a metal, it went from 0.8 to 1.9 N/m with the mesh and the thickness.", "The cut breaks 16.8 Mg–Ga (2.87 to 2.95 Å) and 8.4 Ga–Ga (2.57 to 2.68 Å) bonds per nm², for the two new faces together.", "The slab is bare and stoichiometric. A learned potential (PET-OMat) chose its cut and starting positions, from which r²SCAN relaxed it. A reconstruction may have been missed, and no other thickness was tried."], "structure": {"cell": {"a": 8.568, "c": 7.067}, "sites": [["Mg", "8h", 0.2008, 0.2008, 0], ["Ga", "4e", 0, 0, 0.2055], ["Ga", "16n", 0, 0.2985, 0.3181]], "relaxed_in": "r²SCAN", "starting_structure": "a calculated one from the Materials Project", "slab": {"atoms": 28, "thickness_A": 10.9, "surface_cell": {"a": 7.01, "b": 7.01, "gamma": 104.7}}}, "values": {"surface_energy_J_per_m2": 0.79, "work_function_eV": 4.3, "tensile_surface_stress_averaged_over_directions_N_per_m": 0.8, "outer_atoms_move_out_from_slab_middle_A": {"Ga": -0.34}}, "ground_state": {"method": "r²SCAN", "program": "dft", "energy_above_hull_meV_per_atom": 0, "magnetic_order": "none"}, "run_times": {"this_property": ["The learned potential PET-OMat, first guess at the structure, which DFT may not use (14 atoms): 14 s on 4 vCPUs (AMD EPYC).", "The learned potential PET-OMat, screening and relaxations of candidate slabs, 3 runs (at most 112 atoms): from 84 s (1 face) to 5.5 min (13 faces) on 16 vCPUs, summing to 8.3 min.", "r²SCAN relaxation in a fixed cell, 4 runs (cell with vacuum): from 22 s (28 atoms, 36 k-points, 4 steps) to 52 s (42 atoms, 30 k-points, 5 steps) on 16 vCPUs (AMD EPYC), summing to 2.5 min.", "r²SCAN single point, 7 runs: from 20 s (14 atoms, 768 k-points) to 63 s (42 atoms, 56 k-points, cell with vacuum) on 16 vCPUs (AMD EPYC), summing to 3.8 min.", "Together these used 3.9 vCPU-hours.", "These runs were for 4 cuts of its faces together."]}}